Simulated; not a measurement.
{"film": "amorphous InGaZnO₄", "defect": "one added H", "method": "Plane-wave PAW DFT in VASP 6.6.1, with the potentials In_d, Ga_d_GW, Zn, O and H, at 450 eV, in a periodic amorphous cell of about 72 metal atoms, made self-consistent at the one k-point (¼, ¼, ¼). Each run begins with a rough one in PBEsol, which in a charged cell gives a BRMIX warning, as it starts from neutral atoms. Every run is a single point at a structure that r²SCAN relaxed in our DFT code, in a cell that a learned potential had quenched. A defect's structure is a minimum from a search about one site. It needn't be the lowest there, nor its charge the stable one. The cell has one defect for about 100 O, and a uniform background cancels any charge. Its O are matched to the perfect film's by the least movement, which also names any vacant site, and a distance from the defect is from the nearest of that site and its H. The O K edge is the absorption of X-rays by one O's 1s electron, in the dipole approximation, as the mean of three polarisations. The cell is made self-consistent, without spin, with a whole 1s electron or half of one taken from that O and from the cell, in the meta-GGA r²SCAN or LAK. With that density held, the empty levels are found at four special k-points. A line's energy is its level, plus the cost in total energy of the whole hole in the same functional, plus one constant for each method, which puts crystalline ZnO's highest peak at 537.6 eV, the median of seven published spectra, which span 1.1 eV. Lines are Gaussians, 1 eV wide at half height, and there are no vibrations or excitations of a second electron. Everything is for 528 to 548 eV. The edge is where the cross-section first reaches 0.25 Mb, the mean energy is weighted by it, and a peak is a maximum that stands out by 3% of the highest. An initial-state shift is the depth of r²SCAN's 1s level with no hole, less the mean in the perfect cell. For that, the levels of the half of the atoms that lie furthest from the defect are aligned with the perfect cell's. The O is the hydroxyl's, or at a vacancy the one within 4 Å whose level the vacancy changes most, up or down. It's compared with the O at the same site of the perfect film. A film's spectrum would be the mean over all its O. The initial-state shifts aren't corrected for the charged defect's periodic images or background. In, Ga and Zn count as bonded to O within 2.65, 2.35 and 2.5 Å, and to H within 2.45, 2.2 and 2.25, and H to O within 1.3.", "film's_making": "The film is modelled by 8 cubic, periodic and stoichiometric cells of 168 atoms, with no surface and no hydrogen of their own. A learned potential cooled each from a melt, at 10 K/ps from 1,900 to 700 K, at no pressure. r²SCAN relaxed the cells to zero pressure, though a cube keeps a shear stress of about 1 GPa, and aged them: it put a vacancy (neutral, and +2) or a proton at each O, or a hydride beside each metal atom, relaxed, undid that and relaxed again, and kept any form that was over 0.04 eV lower with no O–O or metal–metal bond. A wider search can still find lower ones. A sputtered or ALD film isn't made so, and its structure may differ.", "known_errors": "At three sites in r²SCAN with a whole hole, a 3×3×3 mesh in place of the four k-points changed the cross-section by 1% on average, and moved the edge and peaks by at most 0.1 eV, though a faint peak can come or go. No larger cell was tried, and no second code has repeated a spectrum.", "lab_check": "Six measured peaks of crystalline β-Ga₂O₃, In₂O₃ and Mg(OH)₂ were compared with our nearest ones. On the scale that we had fixed beforehand, from the highest peaks of ZnO and MgO, r²SCAN's with a whole hole were 1.0 eV off on average, or 30% of the peaks' spacing, which misses our bar of 15%. That matched different peaks of MgO, so after seeing the spectra we set the scale here on ZnO alone. On it the miss is 0.5 eV (15%) with a whole hole in either functional, which is no fresh test. Half a hole does as well on the oxides, but gives no separate first peak in the hydroxide. The heights weren't checked, and we found no measured spectrum of a film like these or of a defect.", "series": "O K edges: added H atoms in amorphous InGaZnO₄", "cell": {"name": "cell 7, site 117", "atoms_with_no_defect": "In24 Ga24 Zn24 O96", "side_Å": 12.85, "film's_density_g/cm³": 5.84}, "charge": "+1", "hydrogen_is": "a hydroxyl", "atoms_within_4_Å_of_the_defect_or_described_below,_by_their_numbers_in_this_cell,_xyz_in_Å": "H 168: 0.00 0.00 0.00; O 156: 0.84 -0.53 0.16; O 134: -1.40 0.72 -0.08; Zn 68: 0.36 -0.97 2.04; Zn 63: -0.44 1.97 -1.17; Zn 64: -2.18 -0.75 -1.15; Zn 60: 0.86 -2.23 -0.97; In 7: 2.75 0.26 -0.44; O 77: 1.61 2.11 -1.17; O 155: -0.18 -2.72 1.23; O 110: 1.70 -0.91 -2.30; O 117: -1.46 -0.42 2.65; O 124: -1.01 -1.69 -2.40; In 2: -2.26 1.33 1.74; Ga 36: 0.17 -0.54 -3.26; O 82: 1.65 0.08 2.96; O 80: -0.29 1.31 -3.12; O 89: -3.13 -1.90 0.16; O 132: -0.70 3.28 1.72; O 149: 3.55 -1.00 1.09; Zn 69: -2.06 -3.02 1.32", "O": "atom 156", "is": "a hydroxyl's O", "neighbours_(and_how_many_O_each_metal_has)": "Zn at 1.99 Å (4 O), Zn at 2.04 Å (6 O), In at 2.15 Å (6 O); H at 1.007 Å", "from_the_defect_Å": 1.01, "in_the_perfect_film": "Zn at 1.94 Å (4 O), Zn at 2.08 Å (6 O), In at 2.10 Å (6 O), Zn at 2.13 Å (5 O)", "moved_from_there_Å": 0.36, "initial-state_shift_in_r²SCAN_eV": 0.39, "of_which_the_change_from_the_perfect_film_eV": 0.85, "absorption_in_the_perfect_film": {"cross-section_in_Mb_at_every_0.5_eV_from_528_eV": {"r²SCAN, whole hole": "0.00 0.00 0.00 0.00 0.01 0.03 0.10 0.23 0.44 0.63 0.80 0.99 0.99 0.77 0.69 0.79 0.83 0.68 0.54 0.48 0.45 0.45 0.48 0.53 0.60 0.66 0.73 0.76 0.69 0.55 0.44 0.41 0.44 0.43 0.40 0.39 0.40 0.36 0.32 0.32 0.31", "r²SCAN, half a hole": "0.00 0.00 0.00 0.01 0.03 0.07 0.15 0.28 0.45 0.63 0.85 1.05 0.94 0.79 0.86 0.98 0.95 0.80 0.67 0.58 0.54 0.54 0.56 0.60 0.67 0.78 0.91 0.94 0.81 0.64 0.54 0.55 0.55 0.51 0.49 0.49 0.44 0.40 0.39 0.37 0.36", "LAK, whole hole": "0.00 0.00 0.00 0.00 0.01 0.04 0.12 0.26 0.46 0.65 0.83 1.00 0.92 0.71 0.70 0.81 0.79 0.62 0.49 0.44 0.42 0.42 0.46 0.51 0.57 0.63 0.70 0.73 0.65 0.52 0.42 0.41 0.44 0.43 0.39 0.39 0.39 0.34 0.32 0.31 0.30"}, "peaks_in_eV_(and_Mb)": {"r²SCAN, whole hole": "533.7 (1.03), 535.8 (0.84), 541.4 (0.76), 544.2 (0.44)", "r²SCAN, half a hole": "533.6 (1.05), 535.6 (0.99), 541.3 (0.95)", "LAK, whole hole": "533.6 (1.01), 535.7 (0.82), 541.4 (0.73), 544.1 (0.44)"}, "edge_eV": {"r²SCAN, whole hole": 531.54, "r²SCAN, half a hole": 531.39, "LAK, whole hole": 531.47}, "mean_energy_eV": {"r²SCAN, whole hole": 538.66, "r²SCAN, half a hole": 538.82, "LAK, whole hole": 538.61}}, "absorption_with_the_defect": {"cross-section_in_Mb_at_every_0.5_eV_from_528_eV": {"r²SCAN, whole hole": "0.00 0.00 0.00 0.00 0.00 0.00 0.00 0.01 0.02 0.06 0.14 0.28 0.47 0.65 0.80 0.82 0.68 0.63 0.77 0.85 0.79 0.77 0.92 1.02 0.99 1.03 1.08 0.98 0.78 0.66 0.62 0.56 0.50 0.44 0.42 0.46 0.48 0.48 0.47 0.45 0.38", "r²SCAN, half a hole": "0.00 0.00 0.00 0.00 0.00 0.00 0.01 0.02 0.05 0.09 0.17 0.29 0.44 0.62 0.74 0.69 0.58 0.61 0.71 0.79 0.77 0.75 0.72 0.67 0.68 0.77 0.95 1.34 1.54 1.33 1.02 0.82 0.70 0.59 0.58 0.61 0.60 0.61 0.62 0.53 0.44", "LAK, whole hole": "0.00 0.00 0.00 0.00 0.00 0.00 0.00 0.01 0.02 0.06 0.13 0.27 0.45 0.65 0.80 0.82 0.69 0.64 0.76 0.83 0.78 0.76 0.92 1.02 0.95 0.96 1.01 0.94 0.76 0.64 0.60 0.55 0.49 0.45 0.41 0.45 0.49 0.49 0.48 0.45 0.38"}, "peaks_in_eV_(and_Mb)": {"r²SCAN, whole hole": "535.3 (0.84), 537.5 (0.85), 539.5 (1.02), 540.9 (1.08), 546.0 (0.48)", "r²SCAN, half a hole": "535.1 (0.75), 537.6 (0.80), 541.9 (1.54), 546.8 (0.63)", "LAK, whole hole": "535.3 (0.84), 537.5 (0.83), 539.5 (1.02), 541.0 (1.01), 546.3 (0.49)"}, "edge_eV": {"r²SCAN, whole hole": 533.4, "r²SCAN, half a hole": 533.36, "LAK, whole hole": 533.45}, "mean_energy_eV": {"r²SCAN, whole hole": 540.09, "r²SCAN, half a hole": 540.71, "LAK, whole hole": 540.1}}, "change_from_the_perfect_film_eV": {"edge": {"r²SCAN, whole hole": 1.86, "r²SCAN, half a hole": 1.97, "LAK, whole hole": 1.98}, "mean energy": {"r²SCAN, whole hole": 1.43, "r²SCAN, half a hole": 1.89, "LAK, whole hole": 1.49}}, "run_times": ["r²SCAN ground state, with core levels and field gradients, in VASP, 2 runs (168 to 169 atoms): 541 to 820 s each on 16 vCPUs (AMD EPYC).", "r²SCAN single point with a core hole, and its absorption at that density, in VASP, 2 runs (168 to 169 atoms): 2,385 to 2,496 s each on 16 vCPUs (AMD EPYC).", "r²SCAN single point with half a core hole, and its absorption at that density, in VASP, 2 runs (168 to 169 atoms): 2,305 to 2,331 s each on 16 vCPUs (AMD EPYC, Intel Xeon).", "LAK single point with a core hole, and its absorption at that density, in VASP, 2 runs (168 to 169 atoms): 2,058 to 2,758 s each on 16 vCPUs (Intel Xeon).", "LAK ground state, with core levels and field gradients, in VASP, 2 runs (168 to 169 atoms): 879 to 1,029 s each on 16 vCPUs (AMD EPYC)."]}